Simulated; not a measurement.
{"formula": "Hf", "space_group": "P6_3/mmc", "property": "shifts of the vibrations at Γ with pressure", "method": {"name": "harmonic modes at Γ, from force constants by perturbation theory in r²SCAN, in cells with 2% less and more volume, with the shape and atoms relaxed", "program": "The DFT code, with our own scripts for the modes and their slopes", "known_error": "In our only test on a metal, Sb, the slope was nearly twice the measured one, while in 14 insulators without moments, half of 62 measured slopes, all under 10 cm⁻¹ per GPa, were met within 0.4."}, "notes": ["A Grüneisen parameter is −d ln ν/d ln V, and a slope is that times the frequency over the bulk modulus, both at zero pressure and 0 K.", "In our tests, two codes' Grüneisen parameters differed by up to 0.15 for lines above 170 cm⁻¹, and mostly by up to 0.4 for those from 90 to 150, and none under 90 was compared. For a line near 90 cm⁻¹ that pressure softens fast, they were −5.9 and −4.4.", "The k-points can move a metal's low modes far: in our tests a denser mesh raised one by half in one metal, and made a large imaginary one real in another.", "The values leave out spin–orbit coupling."], "caution": "The crystal's structure or ground state is in some doubt; see the notes after the results.", "values": {"highest_mode_slope_cm-1_per_GPa": 3.5, "highest_mode_gruneisen_parameter": 4.2, "least_gruneisen_parameter_of_modes_from_50_cm-1": 0.1, "modes": [{"frequency_cm-1": 87, "symmetry": "E2g", "allowed_in": "Raman", "gruneisen_parameter": 0.1, "slope_cm-1_per_GPa": 0.1}, {"frequency_cm-1": 93, "symmetry": "B1g", "allowed_in": "neither Raman nor infrared", "gruneisen_parameter": 4.2, "slope_cm-1_per_GPa": 3.5}], "bulk_modulus_GPa": 111, "percent_change_of_axes_for_1_percent_of_volume": {"a": 0.34, "c": 0.33}}, "measured": ["Measured: bulk modulus 109 GPa.", "Measured: bulk modulus 109 GPa (hcp)."], "structure": {"cell": {"a": 3.198, "c": 5.047}, "sites": [["Hf", "2c", "1/3", "2/3", 0.25]], "relaxed_in": "r²SCAN", "starting_structure": "a measured one from the Crystallography Open Database"}, "ground_state": {"method": "r²SCAN", "program": "dft", "energy_above_hull_meV_per_atom": 0, "magnetic_order": "none"}, "notes_on_the_results": {"notes": ["A separate calculation of its harmonic spectrum, by frozen waves, found no imaginary mode at its own wavevectors.", "The remaining notes are on the crystal's structure and ground state.", "Learned potentials relaxed some other structures of this formula and put them higher, and DFT didn't calculate them, so one may still be lower."]}, "run_times": {"this_property": ["r²SCAN relaxation in a fixed cell, 5 runs (2 atoms, 5,733 k-points, 1 step): 20 to 38 s each on 4 vCPUs (Intel Xeon), summing to 2.3 min.", "r²SCAN DFPT Γ-point phonons with their ground state, 3 runs (2 atoms, 5,733 k-points): 48 s to 2.6 min each on 16 vCPUs (AMD EPYC), summing to 4.3 min.", "Together these used 78 vCPU-minutes."]}}